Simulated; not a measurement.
{"material": "amorphous Ge₃₁Sb₂₃Te₃₀Se₁₆", "family": "infrared chalcogenide glasses", "design": {"base": "Ge", "second": "Te", "second_percent": 30, "third": "Se", "third_percent": 16, "fourth": "Sb", "fourth_percent": 23}, "nominal_atomic_percent": {"Ge": 31.0, "Sb": 23.0, "Se": 16.0, "Te": 30.0}, "method": "One cell of this glass, which learned potentials quenched from the melt and DFT then relaxed. One cell's values scatter about the glass's. The melts were cooled under a load, which was chosen to bring six trial glasses near their measured densities. So fast a quench leaves more disorder than a real glass has, and the composition may really crystallise or unmix. VASP then calculated the cells in r²SCAN+rVV10 at one k-point, without spin. A cell counts as relaxed if no force is over 0.15 eV/Å. A learned potential proposes how the ions follow a strain or a field, and directions in which it slides are pinned. That can leave one cell's modulus a fifth too high. The moduli are Voigt's averages, an upper bound. Neighbours are counted within 0.4 Å of the sum of their covalent radii but not across four-membered rings, and their means are over the atoms. The mean bond length averages each kind of bond's median. The formation energy is from the elements' crystals and molecules, whose runs had their own cutoff and k-meshes, with no correction. The electrons' responses are plain r²SCAN's. The spectrum is of independent electrons on a finer mesh, with the empty bands raised by HSE06's shift. Tauc's line is fitted where α is 100,000 to 400,000 per cm. The index is at 1550 nm, from that spectrum alone. The index leaves out the defects' absorption, below the Tauc gap or under 0.25 eV in r²SCAN. A nearly gapless cell's index can be a fifth from the others'.", "check_against_measurements": {"summary": "Against measurements on chalcogenide films and glasses, this method's mean error, and its root-mean-square error in a change, were: density 3% low and 4% (32 cases, and 1 with no value); Young's modulus 14% low and 20% (32 cases); index 7% high and 11% (18 cases); dielectric constant κ 4% high and 24% (8 cases, and 2 with no value); Tauc gap 22% low and 29% (27 cases). Over amorphous materials of all sorts, they were 1% high and 2% for 50 bond lengths, and 1% high and 13% for 53 coordination numbers. Between like materials the Tauc gap did no better than predicting no change. There were too few cases to judge dielectric constant κ. No formation energy or thermal conductivity was compared.", "properties": {"density": {"bar": "met", "least_change_taken_as_resolved": "10%"}, "Young's modulus": {"bar": "missed, with an error in a change of 20%, against a bar of 13% and 44% for predicting no change", "least_change_taken_as_resolved": "22%"}, "refractive index": {"bar": "missed, with an error in a change of 11%, against a bar of 3.5% and 22% for predicting no change", "least_change_taken_as_resolved": "13%"}, "mean bond length": {"bar": "missed, with an error in a change of 2.7% among films, against a bar of 2% and 22% for predicting no change", "least_change_taken_as_resolved": "4%"}, "mean coordination number": {"bar": "missed, with an error in a change of 13% (15% among films), against a bar of 10% and 69% for predicting no change", "least_change_taken_as_resolved": "17%"}}, "failed": {"Tauc gap, between like materials": "an error in a change of 29%, against a bar of 9% and 24% for predicting no change"}}, "atoms_in_the_cell": {"Ge": 30, "Sb": 22, "Se": 16, "Te": 29}, "density_g_per_cm3": 5.506, "youngs_modulus_gpa": 23.752, "mean_coordination": 2.928, "mean_bond_length_angstrom": 2.69, "formation_energy_ev_per_atom": 0.005, "refractive_index": 4.555, "tauc_gap_ev": 0.512, "bulk_modulus_gpa": 19.659, "shear_modulus_gpa": 9.145, "hse06_gap_between_levels_at_gamma_ev": 0.732, "failures": ["It gave no response to a field. Its Born charges missed their sum rule by over 0.1 e an atom, as a stalled run's can, and it is left out."], "structure_from_the_learned_potential": {"cubic_cell_side_angstrom": 14.282, "positions_angstrom": {"Ge": [[12.001, 12.369, 3.916], [9.986, 5.372, 5.047], [2.187, 0.885, 9.03], [9.145, 12.744, 11.659], [6.632, 1.89, 3.11], [2.052, 5.582, 10.789], [0.099, 6.779, 8.01], [1.106, 4.528, 8.741], [11.674, 9.392, 14.068], [2.763, 9.147, 12.288], [13.554, 4.315, 12.611], [2.415, 5.377, 0.153], [4.181, 3.958, 3.67], [2.226, 3.91, 2.135], [0.692, 10.334, 8.608], [0.279, 4.68, 3.366], [1.249, 9.056, 2.014], [10.67, 12.996, 0.874], [0.17, 12.743, 3.357], [4.004, 7.115, 11.32], [6.468, 8.64, 9.062], [13.177, 6.185, 1.916], [7.667, 4.971, 10.567], [2.653, 12.267, 0.82], [10.693, 5.788, 1.311], [1.234, 12.007, 6.852], [8.927, 1.53, 14.132], [8.527, 12.429, 4.043], [8.677, 7.186, 2.02], [4.897, 12.078, 12.574]], "Sb": [[8.348, 12.544, 8.002], [14.243, 0.611, 10.513], [1.13, 6.7, 4.947], [12.542, 3.039, 6.548], [1.817, 1.525, 1.04], [13.137, 2.511, 3.811], [12.626, 13.837, 13.495], [3.917, 13.304, 2.988], [7.888, 2.338, 10.296], [9.918, 1.834, 6.016], [5.432, 2.414, 8.728], [10.468, 10.004, 9.927], [7.346, 4.977, 13.245], [10.797, 7.652, 11.59], [9.905, 5.903, 9.426], [5.956, 7.43, 2.535], [12.659, 13.154, 8.773], [8.119, 7.868, 12.547], [6.384, 6.947, 5.342], [4.859, 9.397, 5.571], [1.334, 11.866, 10.744], [1.531, 0.734, 3.812]], "Se": [[2.823, 7.461, 3.082], [6.917, 2.177, 12.769], [13.806, 13.701, 6.507], [0.516, 10.076, 12.386], [11.231, 10.942, 2.009], [3.765, 10.789, 10.695], [4.492, 6.232, 13.605], [11.533, 11.206, 12.446], [0.239, 11.997, 1.064], [2.827, 13.445, 13.038], [3.821, 1.614, 10.616], [6.151, 4.337, 2.413], [6.111, 10.578, 7.576], [12.029, 5.577, 6.25], [4.751, 1.938, 4.764], [1.798, 3.89, 12.594]], "Te": [[2.149, 2.714, 7.204], [10.271, 4.567, 13.282], [3.893, 5.476, 5.81], [13.955, 6.799, 10.742], [10.521, 0.155, 3.106], [5.437, 5.251, 9.219], [1.682, 10.915, 4.492], [6.728, 13.436, 10.254], [13.236, 8.283, 3.496], [0.445, 7.205, 14.257], [10.422, 11.361, 5.739], [3.914, 9.983, 0.268], [13.315, 3.286, 10.032], [3.371, 13.21, 7.732], [13.265, 2.207, 0.386], [9.003, 8.188, 8.024], [9.507, 7.879, 4.417], [2.367, 8.319, 8.312], [12.625, 9.379, 8.014], [7.271, 10.203, 11.202], [10.31, 3.771, 2.958], [7.143, 13.91, 5.868], [8.898, 9.368, 0.515], [5.042, 0.813, 1.144], [6.292, 10.294, 3.314], [10.575, 0.942, 12.009], [8.23, 4.092, 6.535], [10.297, 0.544, 8.534], [8.185, 13.071, 14.24]]}}, "structure_relaxed_by_dft": {"cubic_cell_side_angstrom": 14.362, "positions_angstrom": {"Ge": [[12.085, 12.296, 3.94], [10.007, 5.621, 4.922], [2.277, 0.75, 9.036], [9.32, 12.953, 11.813], [6.717, 1.847, 3.133], [2.212, 5.398, 10.874], [0.02, 6.609, 8.132], [1.153, 4.391, 8.844], [11.617, 9.519, 13.873], [2.654, 9.16, 12.312], [13.75, 4.351, 12.572], [2.512, 5.292, 0.197], [4.3, 3.91, 3.777], [2.32, 3.878, 2.238], [0.616, 10.144, 8.532], [0.346, 4.681, 3.436], [1.237, 9.049, 2.132], [10.853, 13.13, 0.916], [0.143, 12.759, 3.426], [4.073, 7.051, 11.458], [6.272, 8.865, 9.191], [13.325, 6.14, 1.911], [7.9, 4.769, 10.673], [2.667, 12.363, 0.831], [10.823, 6.109, 1.282], [1.096, 11.964, 6.93], [9.221, 1.667, 0.026], [8.656, 12.607, 3.891], [8.434, 7.233, 1.771], [4.812, 12.043, 12.54]], "Sb": [[8.477, 13.002, 8.078], [0.18, 0.576, 10.76], [1.084, 6.654, 5.128], [12.472, 3.265, 6.594], [1.777, 1.452, 1.221], [13.282, 2.544, 3.918], [12.837, 14.026, 13.626], [3.875, 13.361, 3.112], [7.949, 2.027, 10.631], [9.765, 2.158, 5.925], [5.664, 2.149, 8.855], [10.424, 9.979, 9.559], [7.679, 4.985, 13.382], [10.768, 7.817, 11.484], [10.075, 5.799, 9.467], [5.797, 7.926, 2.376], [12.832, 13.067, 9.383], [8.012, 8.085, 12.333], [6.243, 7.076, 5.123], [4.828, 9.543, 5.68], [1.123, 11.805, 10.572], [1.434, 0.667, 4.024]], "Se": [[2.771, 7.531, 3.358], [7.046, 2.366, 13.317], [13.673, 13.559, 6.92], [0.411, 10.227, 12.493], [11.288, 11.0, 1.951], [3.793, 10.636, 10.696], [4.55, 6.193, 13.77], [11.374, 11.518, 12.367], [0.247, 12.076, 1.126], [2.795, 13.503, 13.123], [3.854, 1.593, 10.645], [6.349, 4.339, 2.643], [6.523, 10.535, 7.392], [12.052, 5.798, 6.183], [4.89, 1.891, 4.864], [1.904, 3.779, 12.737]], "Te": [[2.104, 2.584, 7.224], [10.521, 4.734, 13.346], [3.877, 5.456, 5.884], [14.168, 6.714, 10.906], [10.799, 0.135, 3.193], [5.633, 5.138, 9.425], [1.629, 10.923, 4.553], [6.261, 13.532, 9.73], [13.326, 8.285, 3.509], [0.627, 7.178, 0.044], [10.385, 11.443, 5.694], [3.903, 10.091, 0.188], [13.432, 3.136, 10.103], [3.339, 13.047, 7.76], [13.363, 2.189, 0.541], [8.859, 8.009, 8.102], [9.351, 8.029, 4.191], [2.347, 8.176, 8.27], [12.654, 9.233, 7.779], [7.446, 10.532, 11.054], [10.491, 3.994, 2.918], [7.291, 14.011, 5.755], [8.902, 9.46, 0.292], [5.046, 0.735, 1.238], [6.109, 10.615, 3.366], [10.777, 1.037, 12.129], [8.271, 4.458, 6.539], [10.035, 1.115, 8.532], [8.35, 13.329, 0.073]]}}, "run_times": ["melt and quench on a learned NEP in LAMMPS, and an anneal on PET-MAD-S 1.6, 6 runs (97 to 103 atoms): 703 to 1,381 s each on 4 vCPUs (AMD EPYC, Intel Xeon).", "r²SCAN+rVV10 relaxation in VASP, 6 runs (97 to 103 atoms): 549 to 1,634 s each on 16 vCPUs (AMD EPYC).", "r²SCAN response to a field in VASP, with no result: 8,563 s on 16 vCPUs (AMD EPYC).", "r²SCAN+rVV10 elastic constants in VASP, 6 runs (97 to 103 atoms): 793 to 1,426 s each on 16 vCPUs (AMD EPYC, Intel Xeon).", "HSE06 levels in VASP, 4 runs (97 to 103 atoms): 159 to 264 s each on 16 vCPUs (AMD EPYC, Intel Xeon).", "r²SCAN optical spectrum in VASP, 4 runs (97 to 103 atoms): 577 to 1,432 s each on 16 vCPUs (AMD EPYC).", "r²SCAN response to a field in VASP, 3 runs (97 to 103 atoms): 2,108 to 7,063 s each on 16 vCPUs (AMD EPYC, Intel Xeon).", "r²SCAN+rVV10 force constants in VASP, 2 runs (103 atoms): 686 to 700 s each on 16 vCPUs (AMD EPYC)."]}